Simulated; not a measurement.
{"formula": "Y5Ag", "space_group": "C2/m", "property": "a calculation that gave no result", "of": {"calculation": "the spins' linear response", "settings": {"transition": "Curie", "functional": "r2SCAN"}}, "method": {"name": "the spins' linear response, for the crystal as relaxed in r²SCAN", "program": "dft"}, "notes": ["The remaining notes are on the crystal's structure and ground state.", "r²SCAN can give a metal moments that are too large, or that the real one lacks, and can choose the wrong order."], "caution": "The crystal's structure or ground state is in some doubt; see the notes after the results.", "structure": {"cell": {"a": 12.352, "b": 3.698, "c": 8.66, "beta": 112.72}, "sites": [["Y", "2a", 0, 0, 0], ["Y", "4i", 0.3283, 0, 0.1999], ["Y", "4i", 0.3609, 0, 0.6365], ["Ag", "2c", 0, 0, 0.5]], "relaxed_in": "r²SCAN", "starting_structure": "a calculated one from the Alexandria database"}, "ground_state": {"method": "r²SCAN", "program": "dft", "energy_above_hull_meV_per_atom": 61, "magnetic_order": "ferromagnetic"}, "notes_on_the_results": {"notes": ["The calculation in r²SCAN gave no ordering temperature. The response couldn't be completed, as happens where a moment dies on the finer mesh or the state is unstable, so there are no values.", "The remaining notes are on the crystal's structure and ground state.", "Another structure of this formula, one from Alexandria in space group P4/mmm, lies 12 meV per atom below the crystal."]}, "run_times": {"this_calculation": ["r²SCAN single point (6 atoms, 108 k-points, spin-polarised, light settings): 28 s on 4 vCPUs (Intel Xeon).", "r²SCAN single point with exchange couplings, stopped by an error (6 atoms, 525 k-points, spin-polarised): 66 s on 16 vCPUs (AMD EPYC).", "Together these used 19 vCPU-minutes."]}}